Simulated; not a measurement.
{"formula": "EuLuCuTe3", "space_group": "Cmcm", "property": "band gap", "method": {"name": "HSE06, without phonons or spin–orbit coupling", "program": "our DFT code", "known_error": "In our tests on three rock-salt chalcogenides of divalent europium, HSE06's gap was 1 to 1.5 eV narrower than the measured one, and we have no test on its other compounds."}, "notes": ["The least direct gap is taken within one spin.", "With divalent europium this gap depends on the code: VASP's is usually about 0.3 eV narrower than our DFT code's.", "Spin–orbit coupling, which is left out, may narrow this gap.", "In our tests on 257 tellurides, it took 0.2 eV off the gap in the median, and up to 0.6.", "HSE06 with spin–orbit coupling isn't set up here for magnets.", "Coordinates of k are in the reciprocal axes of the conventional cell.", "The remaining notes are on the crystal's structure and ground state.", "r²SCAN can make the volume of a compound of divalent Eu 5% too small.", "r²SCAN puts europium's filled 4f states too high, so the real gap may be much wider than r²SCAN's.", "The ground state's two gaps alone don't show whether spin–orbit coupling has inverted the bands.", "r²SCAN+rVV10 can choose the wrong magnetic order, or give one to a crystal that really has none."], "caution": "The crystal's structure or ground state is in some doubt; see the notes after the results.", "structure": {"cell": {"a": 4.257, "b": 14.195, "c": 11.074}, "sites": [["Eu", "4c", 0, 0.2434, 0.25], ["Lu", "4a", 0, 0, 0], ["Cu", "4c", 0, 0.5294, 0.25], ["Te", "4c", 0, 0.9192, 0.25], ["Te", "8f", 0, 0.3584, 0.5625]], "relaxed_in": "r²SCAN+rVV10", "starting_structure": "a calculated one from the Open Quantum Materials Database"}, "values": {"band_gap_eV": 0.96, "gap_type": "indirect", "valence_top_at": "Γ", "conduction_bottom_at": "zone-boundary point k = (0, 1, 0)", "least_direct_gap_eV": 1.21, "least_direct_gap_at": "zone-boundary point k = (0, 1, 0)", "band_gap_with_spin_orbit_eV": null}, "ground_state": {"method": "r²SCAN+rVV10", "program": "our DFT code", "energy_above_hull_meV_per_atom": 0, "band_gap_eV": 0.18, "band_gap_with_spin_orbit_eV": 0.05, "magnetic_order": "ferromagnetic", "kind_of_order_is_decided_in_this_method": false}, "notes_on_the_results": {"notes": ["Both edges belong to the majority spin.", "The remaining notes are on the crystal's structure and ground state.", "The magnetic order is undecided, since the lowest states are too close to rank with confidence."]}, "run_times": {"this_property": ["Our DFT code, HSE06 single point with band energies (12 atoms, 24 k-points, bands at 5 k-points, spin-polarised): 68 s on 16 vCPUs (Intel Xeon).", "Our DFT code, PBEsol+U single point (12 atoms, 10 k-points, spin-polarised): 16 s on 4 vCPUs (Intel Xeon).", "Our DFT code, HSE06 single point (12 atoms, 24 k-points, spin-polarised): 25 s on 16 vCPUs (AMD EPYC).", "Together these used 26 vCPU-minutes."]}}